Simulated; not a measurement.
{"formula": "CuSbS2", "space_group": "Pnma", "property": "the gap in a hybrid whose exact exchange follows the crystal's screening at every distance", "method": {"name": "a range-separated dielectric-dependent hybrid, starting from the crystal as relaxed in r²SCAN+rVV10", "program": "dft", "run_in": "DD-RSH-CAM with spin–orbit coupling", "in_general": "DD-RSH-CAM (Chen et al., 2018, Phys. Rev. Materials 2, 073803) has full exact exchange at short range, and at long range a share 1/ε∞, by r²SCAN. Elements beyond Ni bring spin–orbit coupling, except beside some lanthanides. Zero-point motion is omitted. On 37 semiconductors without O or Cu, at measured cells, its mean error was 0.16 eV, and plain HSE06's 0.22. Many oxides' gaps are 0.5 to 1 eV too wide. The DFT code gives the permittivity, the screening and the levels. Our own scripts fit the range, and find the band edges, taking levels between the k-mesh's points from a like hybrid of shorter range.", "caveats": ["In our tests DD-RSH-CAM gives Cu₂O its measured gap, but makes those of CuCl, CuBr and CuI 0.5 to 0.8 eV too wide."]}, "notes": ["In our tests DD-RSH-CAM gives Cu₂O its measured gap, but makes those of CuCl, CuBr and CuI 0.5 to 0.8 eV too wide."], "values": {"band_gap_by_DD-RSH-CAM_in_eV": 1.77, "excess_of_the_least_direct_gap_over_the_band_gap_by_DD-RSH-CAM_in_eV": 0.02, "electronic_permittivity_by_r²SCAN": 12.33, "inverse_range_of_the_screening_in_Å⁻¹": 1.27}, "structure": {"cell": {"a": 6.045, "b": 3.772, "c": 14.409}, "sites": [["Cu", "4c", 0.2458, 0.25, 0.1736], ["Sb", "4c", 0.2738, 0.25, 0.9364], ["S", "4c", 0.1216, 0.25, 0.3224], ["S", "4c", 0.378, 0.25, 0.5986]], "relaxed_in": "r²SCAN+rVV10", "starting_structure": "a measured one from the Crystallography Open Database"}, "notes_on_the_results": {"notes": ["The DFT code calculated the crystal as relaxed in r²SCAN+rVV10, with no atom moved, and made its orbitals self-consistent in the dielectric-dependent hybrid DD-RSH-CAM. Here its share of exact exchange falls from 100% at short range to 8.1% at long range, and the rest is PBE's. The share is half way down when two electrons are 0.38 Å apart.", "The share at long range is the inverse of the electronic permittivity, which by perturbation theory in r²SCAN is 12.3, the mean of the principal values 11.8, 12.2 and 13.0.", "The inverse range, μ = 1.27 Å⁻¹, is fitted to the screening, as calculated at 1366 wavevectors in the random-phase approximation on r²SCAN's bands.", "Band gap in DD-RSH-CAM, with spin–orbit coupling: 1.77 eV, indirect, from the zone-boundary point k = (0, 0, 0.5) to a point near k = (0.49, 0.47, 0.47). The least direct gap is 1.79 eV, at a point near k = (0.13, 0, 0). Without the coupling the band gap is 1.78 eV. The change that the coupling makes was found on a coarser k-mesh. Here k is in the reciprocal axes of the conventional cell."]}, "run_times": {"this_calculation": ["r²SCAN DFPT permittivity and Born charges with their ground state (16 atoms, 80 k-points, 448-point k-mesh for the field's response in a reduced basis): 4.3 min on 16 vCPUs (AMD EPYC).", "RPA@r²SCAN dielectric matrix at one q-point with its ground state (16 atoms, 4 k-points, 1,371 empty bands, 150 eV screening cutoff): 74 s on 16 vCPUs (Intel Xeon).", "DD-RSH-CAM single point, 2 runs (16 atoms): 57 s (18 k-points) and 2.4 min (64 k-points) on 16 vCPUs.", "DD-RSH-CAM's screened stand-in single point with band energies, 2 runs (16 atoms): 2.9 min (64 k-points, bands at 4 k-points) and 4.0 min (18 k-points, bands at 9 k-points) on 16 vCPUs.", "r²SCAN+SOC single point with band energies (16 atoms, 24 k-points, with a search for the band edges over many further k-points): 10 min on 16 vCPUs (AMD EPYC).", "DD-RSH-CAM+SOC single point (16 atoms, 18 k-points): 12 min on 16 vCPUs (Intel Xeon).", "DD-RSH-CAM's screened stand-in+SOC single point with band energies (16 atoms, 18 k-points, bands at 3 k-points): 10 min on 32 vCPUs (Intel Xeon).", "Together these used 16 vCPU-hours."]}}